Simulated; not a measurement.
{"formula": "BaI2·2H2O", "space_group": "C2/c", "property": "electronic permittivity and Born charges", "method": {"name": "HSE06 perturbation theory, with the ions held, on the structure from r²SCAN", "program": "dft", "known_error": "In our tests of HSE06 on 19 crystals without moments, the electronic permittivity was typically 2% from the measured one, and at worst 35% too low, but no tested crystal was molecular or hydrogen-bonded."}, "notes": ["The indices and the reflectance, at normal incidence, hold well below the gap and above the vibrations, and the polarisability is by Clausius and Mossotti's relation. A single permittivity is a mean over directions, and the single index and the reflectance follow from the mean electronic permittivity. The principal indices are listed lowest first, and the birefringence is their spread.", "Tensors have x along a and y in the plane of a and b, and a Born tensor is that of the atom at its site's listed position, with a row for each direction of the field. An element's sites are numbered in the structure's order.", "The structure's stability wasn't tested in HSE06.", "The values leave out spin–orbit coupling.", "The remaining notes are on the crystal's structure and ground state.", "The gap in r²SCAN is typically 20 to 30% too narrow, by our tests.", "With spin–orbit coupling a gap in r²SCAN is usually too narrow, so it needn't be nearer the real one than the gap without."], "caution": "Some of these results are doubtful; see the notes after them.", "structure": {"cell": {"a": 11.163, "b": 7.622, "c": 8.667, "beta": 112.94}, "sites": [["Ba", "4e", 0, 0.0969, 0.25], ["O", "8f", 0.0061, 0.2178, 0.9424], ["H", "8f", 0.0684, 0.2913, 0.6219], ["H", "8f", 0.0811, 0.2908, 0.9543], ["I", "8f", 0.2107, 0.4804, 0.3494]], "relaxed_in": "r²SCAN", "starting_structure": "a calculated one from the Materials Project"}, "values": {"electronic_permittivity": 3.36, "refractive_index": 1.83, "principal_refractive_indices": [1.816, 1.835, 1.846], "birefringence": 0.03, "reflectance_below_the_gap": 0.086, "electronic_polarisability_Å3_per_formula_unit": 17.8, "electronic_permittivity_tensor": [[3.39, 0, 0.04], [0, 3.37, 0], [0.04, 0, 3.31]], "born_charges_e": [{"site": "Ba", "mean": 2.78, "tensor": [[2.85, 0, 0.06], [0, 2.71, 0], [0.05, 0, 2.78]]}, {"site": "O", "mean": -1.34, "tensor": [[-1.43, -0.1, -0.06], [-0.07, -1.3, 0.14], [-0.06, 0.2, -1.3]]}, {"site": "H1", "mean": 0.61, "tensor": [[0.57, 0.07, 0.14], [0.13, 0.6, 0.29], [0.2, 0.29, 0.65]]}, {"site": "H2", "mean": 0.6, "tensor": [[0.73, 0.27, -0.05], [0.3, 0.61, -0.11], [-0.11, -0.14, 0.47]]}, {"site": "I", "mean": -1.26, "tensor": [[-1.3, -0.05, -0.05], [-0.07, -1.27, 0.07], [-0.06, 0.07, -1.2]]}]}, "ground_state": {"method": "r²SCAN", "program": "dft", "energy_above_hull_meV_per_atom": 0, "magnetic_order": "none"}, "notes_on_the_results": {"notes": ["Those differ slightly, which adds to the error of any difference between the runs, and can by itself fail a check.", "The field's k-mesh was a little too coarse. So HSE06's response is corrected by two thirds of the change that r²SCAN shows from that mesh to a converged one, since HSE06's electronic permittivity changed by about that share in our tests. Uncorrected, the mean electronic permittivity is 3.31."]}, "run_times": {"this_property": ["HSE06 single point (18 atoms, 9 k-points): 9 s on 16 vCPUs (AMD EPYC).", "HSE06 DFPT permittivity and Born charges with their ground state (18 atoms, 9 k-points): 7.8 min on 16 vCPUs (AMD EPYC).", "r²SCAN DFPT permittivity and Born charges with their ground state (18 atoms, 9 k-points): 35 s on 16 vCPUs (AMD EPYC).", "r²SCAN DFPT permittivity and Born charges with their ground state (18 atoms, 30 k-points, further k-points of its own for the field's response): 17 s on 16 vCPUs (AMD EPYC).", "Together these used 2.4 vCPU-hours."]}}